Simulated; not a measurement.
{"formula": "Mg3In2Se6", "space_group": "R3", "property": "surface energy and band edges", "of": {"face": "(1 0 -1 4)", "terminations": ["half a plane of Se, with In (out of MgIn) at 0.71 Å, Se at 1.22 Å and Mg at 1.94 Å beneath it as cut", "Se, with Mg (out of MgIn) at 0.75 Å, half a plane of Se at 1.44 Å and Mg at 1.98 Å beneath it as cut"]}, "method": {"name": "r²SCAN+rVV10 on a slab", "program": "dft"}, "notes": ["The cut isn't flat, but goes round some atoms.", "The cut breaks 3.9 In–Se (2.60 to 2.64 Å) and 2.6 Mg–Se (2.48 to 2.60 Å) bonds per nm², for the two new faces together.", "The slab's two sides differ, so its energy and stress are their means, and any pair of numbers is in the order of the terminations.", "The slab is bare and stoichiometric. A learned potential (PET-OMat) chose its cut.", "The remaining notes are on the crystal's structure and ground state.", "The gap in r²SCAN+rVV10 is typically 20 to 30% too narrow, by our tests."], "caution": "Some of these results are doubtful; see the notes after them.", "values": {"mean_surface_energy_J_per_m2": null, "ionisation_energy_eV": null, "electron_affinity_eV": null}, "structure": {"cell": {"a": 7.226, "c": 20.198}, "sites": [["Mg", "9b", 0.0021, 0.3171, 0], ["In", "3a", 0, 0, 0.1636], ["In", "3a", 0, 0, 0.4993], ["Se", "3a", 0, 0, 0.2941], ["Se", "3a", 0, 0, 0.6287], ["Se", "3a", 0, 0, 0.9525], ["Se", "9b", 0.0223, 0.3542, 0.4614]], "relaxed_in": "r²SCAN+rVV10", "starting_structure": "a calculated one, made by putting other elements into a structure from the Materials Project or the Crystallography Open Database and relaxing it with the learned potential PET-OMat", "slab": {"atoms": 55, "thickness_A": 19.6, "surface_cell": {"a": 7.23, "b": 10.72, "gamma": 90.0}}}, "ground_state": {"method": "r²SCAN+rVV10", "program": "dft", "energy_above_hull_meV_per_atom": 39, "magnetic_order": "none"}, "notes_on_the_results": {"notes": ["As cut, the slab has an electric field inside, from a polar cut or from charge that passes between its sides, and it wasn't relaxed. Another termination of this face needn't have one. Such a field tilts a slab's levels, and makes its energy depend on its thickness. So its figures are unreliable, and none is given as a value."], "on_the_method": {"known_error": "None applies, since it gives no value."}}, "run_times": {"this_property": ["The learned potential PET-OMat, first guess at the structure, which DFT may not use (11 atoms): 13 s on 4 vCPUs (Intel Xeon).", "The learned potential PET-OMat, screening and relaxations of candidate slabs, 4 runs (at most 128 atoms): from 67 s (1 face) to 4.5 min (13 faces) on 16 vCPUs, summing to 8.0 min.", "r²SCAN+rVV10 single point, 32 runs: from 14 s (22 atoms, 24 k-points) to 11 min (110 atoms, 24 k-points, cell with vacuum) on 16 vCPUs (Intel Xeon), summing to 65 min.", "r²SCAN+rVV10 single point, 2 runs (11 atoms): 19 s (42 k-points) and 24 s (45 k-points) on 4 vCPUs (Intel Xeon).", "r²SCAN+rVV10 single point, 3 runs: from 36 s to 61 s (both of those: 33 atoms, 6 k-points, cell with vacuum) on 4 vCPUs, summing to 2.4 min.", "r²SCAN+rVV10 relaxation in a fixed cell (33 atoms, 6 k-points, cell with vacuum, 5 steps): 37 s on 16 vCPUs (AMD EPYC).", "r²SCAN+rVV10 relaxation in a fixed cell (33 atoms, 6 k-points, cell with vacuum, 7 steps): 5 s on one H100 GPU.", "r²SCAN+rVV10 relaxation in a fixed cell, 7 runs (cell with vacuum): from 73 s (55 atoms, 6 k-points, 6 steps) to 12 min (110 atoms, 6 k-points, 14 steps) on 16 vCPUs (Intel Xeon), summing to 28 min.", "r²SCAN+rVV10 single point with band energies, 3 runs (6 k-points, cell with vacuum): from 2.2 min (55 atoms, bands at 17 k-points) to 6.2 min (110 atoms, bands at 14 k-points) on 16 vCPUs (Intel Xeon), summing to 11 min.", "r²SCAN+rVV10 single point with band energies, 2 runs (11 atoms, bands at 1 k-point): 8 s (25 k-points) and 11 s (50 k-points) on 4 vCPUs (Intel Xeon).", "HSE06 single point, 5 runs: from 52 s (11 atoms, 50 k-points) to 14 min (66 atoms, 4 k-points, cell with vacuum) on 16 vCPUs (Intel Xeon), summing to 24 min.", "Together these used 37 vCPU-hours and 5 s of an H100.", "These runs were for 7 cuts of its faces together."]}}